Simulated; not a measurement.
{"formula": "HfHTeBr", "space_group": "R3m", "property": "relaxed structure and formation energy", "method": {"name": "r²SCAN+rVV10", "program": "dft", "known_error": "On layered crystals in our tests, it missed measured formation enthalpies by 0.08 eV per atom and volumes by 1.9% on average. Its competing phases and elements may have used any of our builds. Put on one zero, their energies agreed within 0.13 meV per atom in nine of ten, but about one magnetic run in fifty ended in another state."}, "notes": ["A learned potential took the relaxation's first steps, and DFT finished it. No distortion of lower symmetry was looked for, except any that an order of spins or orbitals brings, so the crystal may be unstable against one.", "The values with spin–orbit coupling rest on a further run, with no atom moved. All the others leave it out.", "The hull is built from a list of measured and predicted phases of these elements, in the same method. Most of those were relaxed by a learned potential and then loosely by DFT, which in a few left the potential's cell as it was.", "In our tests the cohesive energies of 22 transition metals missed by 0.4 eV per atom on average, and a compound carries its elements' errors in proportion.", "The formation energy leaves out zero-point energy, which matters with so much hydrogen.", "Our list of phases has no other structure of this formula, so none was compared.", "The gap in r²SCAN+rVV10 is typically 20 to 30% too narrow, by our tests.", "With spin–orbit coupling a gap in r²SCAN+rVV10 is usually too narrow, so it needn't be nearer the real one than the gap without."], "values": {"formation_energy_eV_per_atom": -1.044, "energy_above_hull_meV_per_atom": 0, "cohesive_energy_eV_per_atom": 4.3, "band_gap_eV": 1.77, "gap_is_direct": false, "least_direct_gap_eV": 2.12, "density_g_per_cm3": 7.72, "volume_Å3_per_atom": 20.8, "magnetic_order": "none", "formation_energy_with_spin_orbit_eV_per_atom": -1.037, "band_gap_with_spin_orbit_eV": 1.53, "least_direct_gap_with_spin_orbit_eV": 1.97, "dimensions_of_bonding": 2, "is_polar": true, "nearest_neighbours_Å": {"Hf–H": 2.11, "H–Br": 2.8, "Hf–Te": 2.86}, "neighbours": {"Hf": "3 H at 2.11 Å, 3 Br at 2.82 Å and 3 Te at 2.86 Å", "H": "3 Hf at 2.11 Å", "Te": "3 Hf at 2.86 Å", "Br": "3 H at 2.80 Å and 3 Hf at 2.82 Å"}, "shortest_distances_of_other_pairs_Å": {"Hf–Hf": 3.65}, "lowest_mixture_of_other_formulas": [{"formula": "HfH2Te", "space_group": "R3m", "share_of_atoms": 0.5, "formation_energy_eV_per_atom": -0.621, "structure_is_from": "Alexandria"}, {"formula": "HfBr4", "space_group": "P2/c", "share_of_atoms": 0.312, "formation_energy_eV_per_atom": -1.57, "structure_is_by_analogy": true}, {"formula": "HfTe2", "space_group": "P-3m1", "share_of_atoms": 0.188, "formation_energy_eV_per_atom": -0.981, "structure_is_from": "the Materials Project"}], "energy_above_that_mixture_meV_per_atom": -59}, "structure": {"cell": {"a": 3.649, "c": 21.648}, "sites": [["Hf", "3a", 0, 0, 0], ["H", "3a", 0, 0, 0.3349], ["Te", "3a", 0, 0, 0.577], ["Br", "3a", 0, 0, 0.7533]], "relaxed_in": "r²SCAN+rVV10", "before_relaxation": {"source": "a calculated one from the Alexandria database", "space_group": "R3m", "cell": {"a": 3.666, "c": 22.96}, "sites": [["Hf", "3a", 0, 0, 0], ["H", "3a", 0, 0, 0.3341], ["Te", "3a", 0, 0, 0.5816], ["Br", "3a", 0, 0, 0.7487]]}}, "notes_on_the_results": {"notes": ["Through its 3 H, 3 Te and 3 Br, Hf shares faces with 6 Hf.", "The strongest bonds, judged by their lengths, form layers, and the shortest contact between those is Te–Br at 4.00 Å.", "The formation energy is relative to hcp Hf, H₂ molecules, trigonal Te and solid Br₂.", "No moments survive from a start with parallel spins.", "The band gap is indirect, from a point near k = (0.07, 0.02, 1.5) to a point near k = (0.21, 0.01, 0.08). The least direct gap lies at a point near k = (0.2, 0, 0.1). Here k is in the reciprocal axes of the conventional cell."]}, "run_times": {"relaxation_and_ground_state": ["The learned potential PET-MAD, first guess at the structure, which DFT may not use (4 atoms): 12 s on 4 vCPUs (AMD EPYC).", "r²SCAN+rVV10 single point, 2 runs (4 atoms, 100 k-points): 6 s and 11 s (spin-polarised) on 4 vCPUs (Intel Xeon).", "r²SCAN+rVV10 relaxation, 2 runs (4 atoms): 14 s (100 k-points, 7 steps) and 23 s (500 k-points, 5 steps) on 4 vCPUs (Intel Xeon).", "r²SCAN+rVV10 single point with band energies, 3 runs (4 atoms, 128 k-points): from 9 s (bands at 31 k-points) to 12 s (bands at 96 k-points) on 4 vCPUs (Intel Xeon), summing to 31 s.", "r²SCAN+rVV10+SOC single point with band energies (4 atoms, 100 k-points, bands at 11 k-points): 12 s on 4 vCPUs (Intel Xeon).", "r²SCAN+rVV10+SOC single point with band energies (4 atoms, 100 k-points, with a search for the band edges over many further k-points): 10 s on 16 vCPUs (Intel Xeon).", "Together these used 9.9 vCPU-minutes."]}}